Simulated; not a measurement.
{"series": "Co(CO)3(NO)* → Co(CO)2(NO)* + CO* on CoAl(110)", "what_changes": "the layer that covers the face", "about": "These values are gathered from the members' own records, and the series may have further members that aren't given here. A pair of members is compared in the methods that have both. The methods disagree on it if two put it in opposite orders, each by more than any stated margin, and it's otherwise too close to tell if one is within that margin. Signs are counted likewise. A percentage is null where the mean size is within the margin. Agreement between methods doesn't show that they're right.", "quantities": [{"quantity": "the top above the free molecule, in eV", "methods_and_checks": ["Plane-wave PAW DFT. rev-vdW-DF2 made the structures and vibrations, from starts that learned potentials proposed, and r²SCAN+rVV10, optB88-vdW and RPBE are single points on those structures. optB88-vdW is close kin to rev-vdW-DF2, so their agreement shows little. RPBE has no dispersion, so it binds large fragments too weakly, to the slab and to each other. A star marks what is adsorbed. Energies are electronic, with no zero-point energy unless they say so. PET-MAD ran with D3 dispersion. A covered cell keeps its whole layer, and no barrier to getting through that is counted. Against 15 barriers of small molecules on Ru, Rh, Ir and NiAl, derived from measurements (three are those of functionals that match molecular beams, one of them RPBE), the mean absolute error was 0.41 eV (46% of the mean size) in rev-vdW-DF2, 0.50 (55%) in r²SCAN+rVV10, 0.35 (39%) in optB88-vdW and 0.16 (18%) in RPBE. On average rev-vdW-DF2 put the 7 from the gas 0.56 eV (77%) too low, the 5 splittings on the surface 0.29 eV (31%) too low and the 3 recombinations 0.28 eV (22%) too high. In rev-vdW-DF2, 29 differences between them of over 0.2 eV (0.87 on average) were 58% off, and 86% had the right sign. So rev-vdW-DF2 missed our pass mark (0.2 eV and 25%, with differences under 50% off and 85% right in sign). RPBE met it. Trends between faces are barely tested. No measured case had a halogen, a precursor or a large ligand, or was on Mo or a silicide. That check is of clean faces. Among spectators only two values were checked, water's binding among O on Ru and CO's barrier to burning among O on Rh (with 0.44 of a layer, against the measured 0.5), and the mean absolute error was 0.18 eV (20% of the mean size) in rev-vdW-DF2, 0.33 (37%) in r²SCAN+rVV10, 0.18 (21%) in optB88-vdW and 0.27 (30%) in RPBE. These are too few for a pass."], "members": [{"member": "none", "r²SCAN+rVV10": -3.12, "optB88-vdW": -2.65, "RPBE": -1.1}, {"member": "CH3CH(CH2)CH3*, 2 in the cell, or 2.2 a nm² (CH3CH(CH2)CH3 is isobutyl, C4H9)", "note": "The saddle's mode hardly changes the reacting Co–C distance, so it's mainly another motion, such as a turn, a slide or an approach to the slab. Its own record lists doubts.", "rev-vdW-DF2": -2.89, "r²SCAN+rVV10": -3.34, "optB88-vdW": -2.96, "RPBE": -0.77}, {"member": "C2H5*, 3 in the cell, or 3.3 a nm²", "note": "Its own record lists doubts.", "rev-vdW-DF2": -2.91, "r²SCAN+rVV10": -3.44, "optB88-vdW": -3.14, "RPBE": -0.75}, {"member": "CH3*, 4 in the cell, or 4.4 a nm²", "note": "Its own record lists doubts. ", "rev-vdW-DF2": -2.38, "r²SCAN+rVV10": -2.79, "RPBE": -0.45}, {"member": "CO*, 4 in the cell, or 4.4 a nm²", "note": "In DFT a rough band between a minimum of the reactants and one of the products showed no saddle above both, so the top is the highest minimum on it. Its own record lists doubts.", "rev-vdW-DF2": -2.61, "r²SCAN+rVV10": -3.13, "optB88-vdW": -2.62, "RPBE": -0.63}, {"member": "H*, 4 in the cell, or 4.4 a nm²", "note": "Its own record lists doubts.", "r²SCAN+rVV10": -3.08, "optB88-vdW": -2.59, "RPBE": -1.02}, {"member": "Al*, 13 in the cell, or 14.3 a nm²", "note": "On the lowest proposed path DFT couldn't converge this step's saddle, so the barrier is only an estimate, which may be too high or too low. Its own record lists doubts.", "rev-vdW-DF2": -2.46, "r²SCAN+rVV10": -2.54, "optB88-vdW": -2.79, "RPBE": -1.03}, {"member": "Co*, 16 in the cell, or 17.6 a nm²", "note": "On the lowest proposed path DFT couldn't converge this step's saddle, so the barrier is only an estimate, which may be too high or too low. Its own record lists doubts.", "rev-vdW-DF2": -3.71, "optB88-vdW": -3.5, "RPBE": -0.78}]}]}